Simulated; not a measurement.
{"series": "Interstitial F at the dislocations of Si", "what_changes": "the dislocation", "about": "These values are gathered from the members' own records, and the series may have further members that aren't given here. A pair of members is compared in the methods that have both. The methods disagree on it if two put it in opposite orders, each by more than any stated margin, and it's otherwise too close to tell if one is within that margin. Signs are counted likewise. A percentage is null where the mean size is within the margin. Agreement between methods doesn't show that they're right.", "quantities": [{"quantity": "the binding energy at the best place found, with the Fermi level at mid-gap unless a note says otherwise, in eV (positive for attraction)", "methods_and_checks": ["Plane-wave PAW DFT, on periodic arrays of dislocations 1 to 4 nm apart. r²SCAN relaxed the structures, and the other methods are single points. This kind of calculation missed its small check against measurements. In Si, r²SCAN binds neutral O 44% and neutral B 90% more strongly than measured, and neutral Au 53% more weakly, though measurements average over sites. A weaker check of sites, mostly against images of nitride alloys, passed with 9 of 10: in eight cases in GaN, AlN and diamond (four from one experiment) r²SCAN puts the solute on the observed side of the core, as its size alone would, and in GaN it picks the dislocation that gathers more Al, but not the one that gathers more Mg. Binding energies in other hosts, and the charge levels, are unchecked."], "members": [{"member": "30° Shockley partial", "note": "Its charge is −1 at the core and +1 in the perfect crystal.", "r²SCAN": 1.01, "HSE06": 0.77, "dielectric-dependent r²SCAN hybrid": 0.93}, {"member": "90° Shockley partial (double period)", "note": "Its charge is +1 at the core and +1 in the perfect crystal.", "r²SCAN": 0.85, "HSE06": 0.85, "dielectric-dependent r²SCAN hybrid": 0.86}, {"member": "90° Shockley partial (single period)", "note": "Its charge is +1 at the core and +1 in the perfect crystal. Its record lists doubts.", "r²SCAN": 0.83, "HSE06": 0.8, "dielectric-dependent r²SCAN hybrid": 0.83}, {"member": "Frank partial of interstitial type", "note": "Its charge is +1 at the core and +1 in the perfect crystal.", "r²SCAN": 1.19, "HSE06": 1.18, "dielectric-dependent r²SCAN hybrid": 1.2}, {"member": "Frank partial of vacancy type", "note": "Its charge is +1 at the core and +1 in the perfect crystal.", "r²SCAN": 1.21, "HSE06": 1.21, "dielectric-dependent r²SCAN hybrid": 1.23}, {"member": "perfect 60° dislocation (glide set)", "note": "Its charge is +1 at the core and +1 in the perfect crystal. In r²SCAN the clean cell would itself take up charge at that Fermi level, so the neutral line isn't the true reference there.", "r²SCAN": 1.16, "HSE06": 1.17, "dielectric-dependent r²SCAN hybrid": 1.17}, {"member": "Lomer edge dislocation", "note": "Its charge is +1 at the core and +1 in the perfect crystal. Its record lists doubts.", "r²SCAN": 1.16, "HSE06": 1.19, "dielectric-dependent r²SCAN hybrid": 1.18}, {"member": "perfect screw dislocation (glide set)", "note": "Its charge is +1 at the core and +1 in the perfect crystal.", "r²SCAN": 1.28, "HSE06": 1.26, "dielectric-dependent r²SCAN hybrid": 1.29}], "agreement": {"margin": 0.03, "all methods": {"on_each_member's_sign": {"agree": 8, "disagree": 0}, "on_each_pair's_order": {"agree": 20, "disagree": 1, "too_close_to_tell": 7}}, "HSE06 against r²SCAN": {"on_each_member's_sign": {"agree": 8, "disagree": 0}, "on_each_pair's_order": {"agree": 20, "disagree": 1, "too_close_to_tell": 7}, "mean_difference": -0.0325, "mean_absolute_difference_as_percent_of_the_mean_size": 3.9, "mean_absolute_difference_in_changes_between_members_as_percent_of_their_mean_size": 39.3}, "dielectric-dependent r²SCAN hybrid against r²SCAN": {"on_each_member's_sign": {"agree": 8, "disagree": 0}, "on_each_pair's_order": {"agree": 23, "disagree": 0, "too_close_to_tell": 5}, "mean_difference": 0.0, "mean_absolute_difference_as_percent_of_the_mean_size": 1.8, "mean_absolute_difference_in_changes_between_members_as_percent_of_their_mean_size": 14.6}}}]}